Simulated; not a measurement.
{"formula": "CuIrS2", "space_group": "R-3m", "property": "elastic stiffness", "method": {"name": "r²SCAN, from the stresses under strains of about 1% with the atoms relaxed, at 0 K", "program": "dft", "known_error": "In our tests of r²SCAN on semiconductors and insulators without moments, the bulk modulus was typically 6% from the measured one (167 crystals), and the shear modulus 4%, mostly too high (57)."}, "notes": ["The constants are the independent ones, in Voigt's notation, with x along a and y in the plane of a and b.", "The first three moduli are a polycrystal's, as Hill's means of Reuss's and Voigt's bounds, and they give the sound speeds and the Debye temperature. The hydrostatic bulk modulus is a single crystal's, in the limit of zero pressure. The minimum conductivity is Cahill's estimate of what vibrations alone would carry in the same solid fully disordered, at high temperature, and isn't the crystal's.", "An elastically stable crystal can still have unstable vibrations.", "The values leave out spin–orbit coupling.", "The remaining notes are on the crystal's structure and ground state.", "r²SCAN puts Cu's and Ag's filled d levels too high, so such a compound's gap is typically 0.6 to 1.1 eV too narrow, and can close."], "caution": "Some of these results are doubtful; see the notes after them.", "structure": {"cell": {"a": 3.587, "c": 19.809}, "sites": [["Cu", "3a", 0, 0, 0], ["Ir", "3b", 0, 0, 0.5], ["S", "6c", 0, 0, 0.1079]], "relaxed_in": "r²SCAN", "starting_structure": "a calculated one from the Alexandria database"}, "values": {"bulk_modulus_GPa": 123, "shear_modulus_GPa": 33.3, "young_modulus_GPa": 91.8, "poisson_ratio": 0.38, "elastically_stable": true, "elastic_constants_GPa": {"C11": 177, "C12": 68.4, "C13": 90.3, "C33": 301, "C44": 12.5, "C14": -1.8}, "density_g_per_cm3": 7.22, "hydrostatic_bulk_modulus_GPa": 118, "bulk_modulus_bounds_GPa": [118, 128], "shear_modulus_bounds_GPa": [23.8, 42.9], "universal_anisotropy_index": 4.1, "bulk_over_shear_modulus": 3.7, "young_moduli_along_x_y_z_GPa": [138, 138, 235], "linear_compressibilities_along_x_y_z_per_TPa": [3.66, 3.66, 1.13], "longitudinal_sound_speed_km_per_s": 4.82, "transverse_sound_speed_km_per_s": 2.15, "mean_sound_speed_km_per_s": 2.42, "debye_temperature_K": 273, "minimum_lattice_thermal_conductivity_W_per_m_K": 0.73}, "ground_state": {"method": "r²SCAN", "program": "dft", "energy_above_hull_meV_per_atom": 51, "magnetic_order": "none"}, "notes_on_the_results": {"notes": ["The crystal is so anisotropic that its polycrystal's shear modulus, and what follows from that, is only a rough guide."]}, "run_times": {"this_property": ["r²SCAN relaxation in a fixed cell for the elastic constants, 5 runs (4 atoms, 256 k-points): from 6 s (1 step) to 13 s (3 steps) on 4 vCPUs (AMD EPYC), summing to 53 s."]}}